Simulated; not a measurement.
{"formula": "Rb2NaHoF6", "space_group": "I4/m", "property": "point defect", "of": {"defect": "interstitial F"}, "method": {"name": "HSE06 supercell at one k-point, with the atoms held where r²SCAN left them after a search in PBEsol, and corrected for its size", "program": "VASP 6.6.1, with our DFT code for the band gap and the permittivities, and pydefect 0.10.1 for the correction"}, "notes": ["Charges from +1 to −1 were calculated, in a supercell of 60 atoms whose images lie 10.8 Å apart. There, at one mean-value k-point, away from Γ, VASP relaxed nine defect structures with PBEsol, and then, with r²SCAN, the best at each charge that the defect held. A relaxation stops, often at its first step in the second functional, once it is predicted to gain under 4 meV more in the first or 8 meV in the second, and that gain is counted. One that runs out of steps may have up to 50 meV left. The size correction (after Kumagai and Oba) uses a static permittivity of 8.1 to 9.1 by axis.", "Each charge's spin was chosen at a k-point that splits degenerate levels, and in PBEsol unless another came close there, so a higher one may be the true one. Only its likeliest places were calculated, so a lower one may have been missed. Only the nearest neighbours are listed, so longer bonds may be left out.", "The remaining notes are on the crystal's structure and ground state.", "Ho is calculated as trivalent, with its 4f electrons held in the core, so their moment and levels are left out. Its PAW file is pslibrary's, regenerated with an added f projector that was set by agreement with VASP.", "The gap in r²SCAN is usually too narrow, but the 4f levels that are left out, above all Pr's and Tb's, can really lie inside a wide gap, and make the real one narrower still."], "caution": "Some of these results are doubtful; see the notes after them.", "values": {"host_band_gap_eV": 8.89, "stable_charges": [1, 0, -1], "transition_levels": [{"charges": "+1/0", "above_valence_band_eV": 0.43, "below_conduction_band_eV": 8.46}, {"charges": "0/-1", "above_valence_band_eV": 2.45, "below_conduction_band_eV": 6.44}]}, "structure": {"cell": {"a": 6.21, "c": 8.842}, "sites": [["Rb", "4d", 0, 0.5, 0.25], ["Na", "2a", 0, 0, 0], ["Ho", "2b", 0, 0, 0.5], ["F", "4e", 0, 0, 0.2569], ["F", "8h", 0.2311, 0.2824, 0]], "relaxed_in": "r²SCAN", "starting_structure": "a calculated one from the Materials Project"}, "ground_state": {"method": "r²SCAN", "program": "our DFT code", "energy_above_hull_meV_per_atom": 0, "magnetic_order_without_4f_moments": "none"}, "notes_on_the_results": {"notes": ["VASP then ran HSE06 on three of the defect's structures and on the perfect cell, with the atoms held. Those are the states that were stable in r²SCAN or might become so, and the hybrid hasn't tested any other charge. The valence-band top is the perfect cell's highest level, moved by r²SCAN's step from its k-point to the true top, and the gap of 8.9 eV is HSE06's by our DFT code. The 4f electrons of Ho are held in the core, so any band edge, level or trapping that they would bring is left out.", "As the Fermi level rises through the gap, the defect's charge goes from +1 to 0, then −1. (+1/0) lies 0.43 eV above the valence-band top and 8.46 eV below the conduction-band bottom. (0/−1) lies 2.45 eV above the valence-band top and 6.44 eV below the conduction-band bottom.", "Counting from the valence-band top, the study from r²SCAN's energies, in the same gap, has (+1/0) at 0.74 eV; (0/−1) at 2.59 eV.", "At a charge of −1, it has 1 Ho at 2.21 Å, 1 Na at 2.41 Å, 2 F at 2.47 to 2.62 Å and 2 Rb at 2.62 Å, and one F atom has moved 1.1 Å away from it. At a charge of 0, with one unpaired electron and 95% of the atoms' spin on two F, it has 1 F at 1.94 Å and 1 Ho at 2.29 Å. At a charge of +1, it has 2 F at 1.68 to 1.76 Å.", "At a charge of +1, HSE06 leaves a force of 1.0 eV/Å, net of any in the perfect cell, on an atom, so that state might gain up to some tenths of an eV by relaxing.", "In the study in r²SCAN, the last hole at a charge of +1 is bound hardly more deeply, if at all, than one that traps itself in the perfect crystal, which gains 1.89 eV with its self-interaction avoided. So it may belong or pass to the host, and that charge may not be stable. HSE06 often makes so wide a gap too narrow, by a few tenths of an eV or, in the widest, by over 2 eV, so levels may lie further from one edge or both than is given, and one just inside the true gap may be missed."], "on_the_method": {"known_error": "This sort of defect wasn't checked systematically, but donors' levels deeper than 0.1 eV were 0.3 eV from measured ones on average, and anion vacancies' 0.5 eV."}}, "run_times": {"this_property": ["Our DFT code, r²SCAN single point (10 atoms, 4×4×4 k-mesh): 11 s on 4 vCPUs (Intel Xeon).", "Our DFT code, HSE06 single point with band energies (10 atoms, 3×3×3 k-mesh, bands at 3 k-points): 26 s on 16 vCPUs (Intel Xeon).", "Our DFT code, r²SCAN single point with band energies (10 atoms, 5×5×5 k-mesh, bands at 4 k-points): 11 s on 4 vCPUs (Intel Xeon).", "Our DFT code, r²SCAN DFPT Γ-point phonons, permittivity and Born charges with their ground state (10 atoms, 4×4×4 k-mesh): 1.8 min on 16 vCPUs (AMD EPYC).", "pydefect, finite-size charge corrections, 11 runs: 1 to 3 s each on 4 vCPUs, summing to 24 s.", "Its runs, timed or not, include those on the perfect crystal, and the semilocal search for the defect's structures."]}}